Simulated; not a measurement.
{"formula": "NaFeO2", "space_group": "Pna2_1", "property": "relaxed structure and ground state", "method": {"name": "r²SCAN+rVV10", "program": "dft", "in_general": "The crystal is relaxed with density functional theory in a plane-wave PAW code, using r²SCAN+rVV10, with spin. That is r²SCAN, a meta-GGA functional, with the nonlocal rVV10 term for dispersion forces. DFT starts from a learned potential's guess (PET-MAD or PET-OMat) where that lies near the starting structure, and from the starting structure too where the guess goes far. A few collinear magnetic orders are tried wherever a moment survives, and the relaxation keeps the starting symmetry unless such an order lowers it. All this is at 0 K, for perfectly ordered crystals, without zero-point energy, spin–orbit coupling or a Hubbard U."}, "structure": {"cell": {"a": 5.638, "b": 7.058, "c": 5.339}, "sites": [["Na", "4a", 0.0757, 0.1225, 0], ["Fe", "4a", 0.0692, 0.6269, 0.0136], ["O", "4a", 0.0448, 0.589, 0.3566], ["O", "4a", 0.1126, 0.1612, 0.4312]], "relaxed_in": "r²SCAN+rVV10", "starting_structure": "a measured one from the Crystallography Open Database", "before_relaxation": {"space_group": "Pna2_1", "cell": {"a": 5.672, "b": 7.136, "c": 5.377}, "sites": [["Na", "4a", 0.084, 0.151, 0], ["Fe", "4a", 0.062, 0.63, 0.011], ["O", "4a", 0.043, 0.584, 0.35], ["O", "4a", 0.12, 0.153, 0.438]]}}, "values": {"volume_Å3_per_atom": 13.28, "density_g_per_cm3": 3.46, "formation_energy_eV_per_atom": -1.81, "cohesive_energy_eV_per_atom": 4.75, "band_gap_eV": 2.64, "least_direct_gap_eV": 2.67, "magnetic_order": "antiferromagnetic", "net_spin_moment_μB_per_formula_unit": 0.0, "largest_atomic_spin_moment_μB": 3.52}, "measured": ["Measured at an unlisted temperature: a = 5.672 Å, b = 7.136 Å and c = 5.377 Å (Bertaut et al., Journal de physique, 1964; COD 1008191). The relaxed volume is 2.4% smaller. In the measured cell, the relaxed fractional coordinates put every atom within 0.21 Å of its measured place."], "notes_on_the_results": {"notes": ["Relaxed NaFeO₂: space group Pna2_1, 16 atoms in the primitive cell, 13.28 Å³ per atom, 3.46 g/cm³", "Neighbours: Na has 5 O (4 at 2.28 to 2.33 and 1 at 3.06 Å) [2 more O at 3.58 to 3.59 Å]. Fe has 4 O (1 at 1.85, 2 at 1.86 and 1 at 1.87 Å) [FeO₄ tetrahedron]. O1 has 2 Fe at 1.85 and 1.86 Å (126° apart) and 2 Na at 2.28 and 2.29 Å. O2 has 2 Fe at 1.86 and 1.87 Å (125° apart) and 3 Na (1 at 2.30, 1 at 2.33 and 1 at 3.06 Å). The shortest Na–Fe distance is 3.25 Å, Na–Na 3.29 Å and Fe–Fe 3.31 Å.", "DFT ends in this structure both from the starting structure and from a learned potential's guess.", "Formation energy: −1.810 eV per atom, from bcc Na (space group Im-3m), ferromagnetic bcc Fe (space group Im-3m) and O₂ molecules.", "Cohesive energy: 4.75 eV per atom, from free atoms. The elements' own are Na 1.13, Fe 4.92, O 2.85. The calculated values leave out spin–orbit coupling, which lowers the cohesive energy of this crystal by 0.02 eV per atom, to 4.73. That estimate has only the changes in the elements' own cohesive energies.", "Magnetism: antiferromagnetic, with no net moment. Spins are opposed in all of the Fe–Fe pairs at 3.31 Å. The spins form alternating (010) layers, 1.8 Å apart. The moments within atomic spheres, whose radii are about 0.4 of each atom's shortest bond and so grow with it, are Fe ±3.52 μB.", "This is the lowest state found from 14 collinear starts. On the structure relaxed from parallel spins, rougher runs with fewer k-points give the states these energies in meV per Fe, by the share of Fe–Fe pairs that are opposed: this order (all at 3.30 Å, all at 3.34 Å and all at 6.12 Å), −380; half at 3.30 Å, all at 3.34 Å and none at 6.12 Å, −291; all at 3.30 Å, half at 3.34 Å and half at 6.12 Å, −291; half at 3.30 Å, all at 3.34 Å and all at 6.12 Å, −291; parallel, 0. With each relaxed and with the full k-points, this state lies 414 meV per Fe below parallel spins. The list leaves out further states, from −199 up.", "Band gap (r²SCAN+rVV10): 2.64 eV, indirect, from the zone-boundary point k = (0, 0.5, 0.5) to the zone-boundary point k = (0.5, 0.5, 0.5). The least direct gap is 2.67 eV, at the zone-boundary point k = (0.5, 0.5, 0.5). Here k is in the reciprocal axes of the conventional cell."]}, "run_times": {"this_calculation": ["r²SCAN+rVV10 single point, 9 runs (16 atoms): from 5 s (36 k-points, light settings) to 18 s (48 k-points, spin-polarised) on 4 vCPUs (AMD EPYC), summing to 97 s.", "r²SCAN+rVV10 single point, 11 runs (spin-polarised): from 6 s (32 atoms, 18 k-points, light settings) to 41 s (32 atoms, 16 k-points, light settings) on 16 vCPUs, summing to 2.2 min.", "r²SCAN+rVV10 relaxation, 3 runs (16 atoms, spin-polarised): from 9 s (36 k-points, 5 steps) to 20 s (48 k-points, 6 steps) on 16 vCPUs, summing to 46 s.", "r²SCAN+rVV10 single point with band energies, 2 runs (16 atoms, 200 k-points, spin-polarised): 15 s (bands at 37 k-points) and 33 s (bands at 100 k-points) on 16 vCPUs.", "Together these used 67 vCPU-minutes."]}}